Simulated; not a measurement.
{"formula": "Tl2CdUBr8", "space_group": "P2/m", "property": "refractive index and optical absorption", "method": {"name": "r²SCAN+U by independent particles, moved to HSE06's gap, without excitons, local fields, phonons or spin–orbit coupling", "program": "dft", "known_error": "We have no test on magnets, and in our tests on 54 other crystals with direct gaps over 1.2 eV, it missed the refractive index measured below the gap by 3% on average."}, "notes": ["In a magnet one shift for all transitions is crude, and those within an ion's own shell, which colour many such crystals, are missing. With Tl and uranium, spin–orbit coupling could lower the edge by anything from almost nothing to about 1.2 eV, and no value from this spectrum is corrected for that. If p, d or f levels of Tl and uranium form a band edge, spin–orbit coupling mixes them, which can brighten a weak or forbidden transition, though not one that parity forbids, and can shrink the spread between polarisations. r²SCAN+U misplaces the f levels of uranium, so the transitions from or to them are unreliable.", "Spin–orbit coupling, which is left out, splits a partly filled f shell, and may change the gap and this spectrum markedly.", "The onsets share the error of HSE06's gap. We have no test on such magnets, and in our tests on four magnetic dioxides of actinides HSE06 missed the measured gap by 0.3 eV on average.", "Coordinates of k are in the reciprocal axes of the conventional cell.", "The remaining notes are on the crystal's structure and ground state.", "The ground state's moments on uranium are the spins alone, without the orbital moments that spin–orbit coupling brings. The real moments on uranium, and their order, may be quite different, or they may vanish.", "In our tests on UO₂, CeO₂ and CeF₃, the gap in r²SCAN+U was about 1 to 3 eV too narrow (against the measured gaps in Chen and Kaltsoyannis, J. Phys. Chem. C 126, 11426, 2022; Lukens et al., Chemical Science, 2023; and Itoh et al., Journal of Luminescence, 2009).", "r²SCAN+U can choose the wrong magnetic order, or give one to a crystal that really has none."], "caution": "The crystal's structure or ground state is in some doubt; see the notes after the results.", "structure": {"cell": {"a": 7.047, "b": 8.747, "c": 7.299, "beta": 93.06}, "sites": [["Tl", "2i", 0, 0.2352, 0], ["Cd", "1g", 0.5, 0, 0.5], ["U", "1h", 0.5, 0.5, 0.5], ["Br", "2m", 0.3063, 0, 0.1927], ["Br", "2n", 0.2883, 0.5, 0.169], ["Br", "4o", 0.266, 0.2666, 0.6283]], "relaxed_in": "r²SCAN+U (U = 1 eV on uranium)", "starting_structure": "a calculated one from the Alexandria database"}, "values": {"refractive_index_at_long_wavelengths": 1.92, "electronic_permittivity": 3.68, "refractive_index_at_589_nm": 1.98, "refractive_index_at_589_nm_by_polarisation": {"at 42° from a": 1.92, "along b": 1.98, "at 45° from c": 2.06}, "birefringence_at_long_wavelengths": 0.113, "birefringence_at_589_nm": 0.136, "abbe_number": 17, "onset_of_direct_absorption_at_1_per_μm_eV": 2.9, "onset_above_band_gap_eV": 0.17, "onset_of_direct_absorption_at_10_per_μm_eV": 4.4, "direct_absorption_at_589_nm_per_μm": 0, "efficiency_of_an_ideal_solar_cell_0.5_μm_thick_by_direct_absorption_percent": 4.9}, "ground_state": {"method": "r²SCAN+U", "program": "dft", "energy_above_hull_meV_per_atom": 70, "magnetic_order": "ferromagnetic", "kind_of_order_is_decided_in_this_method": false}, "notes_on_the_results": {"notes": ["Every transition is moved up by 1.18 eV, which makes the least direct gap 2.80 eV, as in HSE06. The band gap in HSE06 is 2.73 eV, and without phonons nothing is absorbed between the two.", "The transition across r²SCAN+U's least direct gap, at the zone-boundary point k = (0.5, 0.5, 0), is forbidden or nearly so: its Kane energy 2|p|²/m is under 0.01 eV. The first transition at that point whose mean Kane energy is 1 eV or more lies 2.39 eV higher.", "Some polarisation reaches 1 per μm at 2.89 eV, and at 3.21 eV all of them do, a spread of 0.32 eV. The first polarisation lies at 40° from c and the last along b, 90° apart.", "Up to 10 eV, the mean ε₂, smoothed by 0.1 eV, has a peak of 5.8 at 7.2 eV.", "Sunlight (AM1.5G) offers 3.7 mA/cm² above the band gap of 2.73 eV, of which a film 500 nm thick on a mirror, with no reflection at its front, absorbs 2.2 by direct transitions. With only the radiative loss of a perfect absorber with that gap, a film's efficiency would be 4.9%.", "The remaining notes are on the crystal's structure and ground state.", "The magnetic order is undecided, since the lowest states are too close to rank with confidence. The spins lie 7.0 Å or more apart and hardly couple, so they would be paramagnetic at all but the lowest temperatures.", "The gap depends on the order: in r²SCAN+U and on the same k-points, another state, with opposed spins and no net moment, has a gap that is 0.06 eV wider."]}, "run_times": {"this_property": ["HSE06 single point with band energies, 2 runs (12 atoms, 20 k-points, bands at 9 k-points, spin-polarised): 13 to 16 min each on 16 vCPUs (Intel Xeon).", "PBEsol+U single point, 2 runs (12 atoms, 8 k-points, spin-polarised): 21 s to 3.4 min each on 4 vCPUs (Intel Xeon).", "PBEsol+U search for the lowest filling of the orbitals (12 atoms, 8 k-points, spin-polarised, light settings): 4.5 min on 4 vCPUs (Intel Xeon).", "r²SCAN+U single point with independent-particle optics, 2 runs (12 atoms, 96 k-points, spin-polarised): 82 s (1 k-point for the optics, 38 empty bands) and 8.1 min (88 empty bands, k·p interpolation between the k-points) on 16 vCPUs (Intel Xeon).", "Together these used 11 vCPU-hours."]}}